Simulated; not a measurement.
{"material": "amorphous SiO₂/largely crystalline HfO₂ with an oxide layer of 75% C and 25% La", "family": "dipole layers between amorphous silica and largely crystalline hafnia", "design": {"dopant": "La", "codopant": "C", "share": 75}, "added_cations_1e14_per_cm2": {"C": 5.44, "La": 1.81}, "method": "Learned potentials made this structure. NEP89 quenched the two films, and PET-MAD relaxed them, and then, with every mass set to 25 u, melted the middle of the stack at 5000 K, held it at 3200 K for 4.5 ps, cooled it to 1400 K in 9 ps and then to 100 K, and relaxed it. r²SCAN at 500 eV (PAW, Γ point, dipole correction) then relaxed it for up to 12 steps, towards 0.12 eV/Å. Atoms tagged 0 stayed where the potentials put them, and those tagged 2 moved as one body. The undoped stacks' and crystalline oxides' values were calculated beforehand in the DFT code, with the same PAW files. A threshold shift is the vacuum step of a blank, which is the same stack with a layer of HfO₂, less this stack's. In trials with C alone, no chain of bonds joined the silica to the hafnia in 12 of 16 cells. The shift of such a cell is that of two separate faces with the oxide between them, and not of a bonded gate stack. About half of the carbon was free CO₂.", "check_against_measurements": "This method missed its check: for six elements, differences between mean shifts were 0.32 V off, where 0.25 was allowed and predicting no change gives 0.44. That supports a large change's direction, and not its size. The other quantities are unchecked.", "limits": "There is no silicon channel, gate metal or fixed charge, and the layer was put at the interface by hand. The potentials have no explicit long-range electrostatics. PET-MAD's energies favour large dipoles more than r²SCAN's do, so it probably exaggerates differences between layers. The slab's free faces can set its gap. The melt's height is fixed by an assumed volume for each oxide, which the added thickness mostly repeats.", "note": "This is one small glass. Its step scatters from glass to glass by 0.6 to 1.2 V, depending on the layer, so only the mean of many is a prediction. A state's shares are as the DFT code divides it among the atoms, and another division would give other shares.", "zero_of_the_shifts": "The blank only adds HfO₂ to HfO₂, which should shift nothing, yet its vacuum step lies 0.26 ± 0.05 V from that of the stack with no layer, for an unknown cause. So the zero of these shifts is unsure by about that much, and those from the blank were mostly more negative than the measured ones.", "r2SCAN": {"vacuum_step_hafnia_less_silica_eV": -1.696, "slab_gap_eV": 3.968, "highest_filled_state_shares": {"O": 0.95, "Si": 0.03, "Hf": 0.01, "C": 0.01, "La": 0.01}, "lowest_empty_state_shares": {"O": 0.4, "Si": 0.0, "Hf": 0.6, "C": 0.0, "La": 0.0}, "threshold_shift_V": -0.158, "largest_force_left_eV_per_angstrom": 1.301, "dopants": {"C": {"effective_coordination_number": 2.3, "oxygen_bond_angstrom": 1.203, "share_of_its_oxygens_on_Si": 0.0, "share_of_its_oxygens_on_Hf": 0.29}, "La": {"effective_coordination_number": 4.41, "oxygen_bond_angstrom": 2.363, "share_of_its_oxygens_on_Si": 0.36, "share_of_its_oxygens_on_Hf": 0.27}}, "Si_O_Si_bridges": 46, "oxygens_on_one_Si": 4, "O_O_bonds": 0}, "structure_from_the_learned_potentials": {"cell_angstrom": [10.5, 10.5, 30.0], "elements": "O O O O O O O O O O Si O O Si O Si O Si Si Si O O Si O Si Si O O O O O O O O O Si Si Si Si O O O O Si Si Si Si O O O O O O Si O Si Si Si O Si Si O O O Si O O O O O O O Hf O O Hf O O O Hf Hf O Hf O Hf Hf Hf Hf O Hf O O Hf O O O Hf Hf Hf O O O O O O O O O O O O Hf Hf O Hf Hf O O O Hf O O Hf O O O O O Hf O O O O O O Hf O O Hf O O O O Hf O O O C C C O O O C O La C C O La O O O O O O O", "tags": "00000010100110011001011100111000000101111111001101010010101110101011111111121122221111221121212211222221111222121122121111112121212212212211222211111111111111111111111", "positions_angstrom": [[5.554, 1.892, 6.16], [6.562, 4.452, 5.652], [10.26, 9.547, 7.597], [0.335, 1.472, 8.716], [4.855, 10.169, 7.524], [3.696, 0.195, 5.184], [10.065, 3.17, 15.403], [0.95, 10.071, 5.27], [10.279, 7.934, 12.077], [6.982, 8.707, 7.625], [5.445, 3.518, 6.454], [1.457, 8.051, 14.338], [3.898, 0.97, 11.716], [2.313, 3.588, 6.088], [0.058, 5.784, 7.863], [3.428, 7.53, 9.674], [2.134, 5.845, 12.738], [0.138, 5.9, 6.248], [1.889, 1.726, 8.32], [1.676, 9.615, 13.951], [4.656, 7.613, 8.429], [1.859, 7.354, 9.128], [1.35, 6.446, 14.077], [7.63, 3.41, 9.613], [2.177, 0.62, 5.644], [10.296, 10.442, 8.926], [8.464, 8.204, 14.038], [0.556, 10.223, 12.924], [8.254, 6.314, 12.167], [8.821, 9.131, 5.567], [3.919, 3.954, 5.996], [5.776, 3.847, 8.044], [0.394, 7.495, 5.898], [2.238, 0.575, 7.252], [6.264, 9.827, 5.384], [4.071, 9.819, 11.914], [7.304, 8.705, 6.012], [3.707, 2.29, 10.822], [0.58, 6.274, 9.313], [10.253, 6.124, 13.913], [8.686, 0.067, 9.245], [6.912, 5.791, 10.072], [3.578, 8.87, 10.618], [2.52, 5.205, 11.296], [7.601, 5.665, 6.094], [6.919, 4.729, 8.848], [7.627, 9.978, 10.359], [3.085, 9.588, 13.175], [7.612, 5.646, 7.716], [3.649, 6.16, 10.565], [9.173, 5.46, 5.647], [8.69, 10.046, 11.786], [2.057, 3.175, 7.635], [10.387, 9.056, 6.055], [0.434, 9.785, 10.276], [5.102, 0.3, 6.04], [8.149, 6.776, 10.6], [5.566, 8.991, 8.39], [1.238, 5.142, 10.294], [10.228, 9.513, 11.734], [6.731, 2.472, 10.533], [7.103, 7.134, 5.557], [7.621, 8.294, 17.265], [1.957, 2.213, 5.221], [9.265, 7.173, 13.143], [1.336, 4.87, 5.738], [6.063, 9.829, 9.699], [7.757, 8.294, 10.392], [3.064, 3.654, 11.475], [9.611, 6.595, 9.912], [2.872, 1.758, 9.572], [5.553, 9.49, 12.4], [4.891, 2.421, 19.141], [4.755, 2.744, 17.013], [8.443, 6.924, 21.136], [1.374, 7.095, 23.284], [4.759, 6.52, 20.997], [8.55, 4.316, 20.71], [8.373, 5.73, 24.76], [10.124, 4.43, 24.389], [4.876, 1.846, 23.287], [4.876, 5.727, 24.756], [10.048, 5.559, 20.721], [4.986, 9.531, 21.119], [1.567, 2.646, 19.412], [8.402, 7.81, 19.1], [6.622, 9.679, 24.386], [6.626, 4.434, 24.387], [1.414, 1.598, 21.177], [1.983, 0.606, 17.094], [6.622, 8.206, 22.994], [1.11, 4.304, 20.48], [1.373, 1.844, 23.288], [1.37, 6.825, 21.14], [1.372, 8.535, 24.809], [8.372, 0.477, 24.763], [6.601, 0.35, 20.684], [10.237, 0.34, 20.578], [10.122, 9.681, 24.387], [3.125, 2.956, 23.002], [10.124, 2.956, 23.001], [8.371, 8.536, 24.806], [4.877, 3.286, 24.813], [1.462, 9.352, 17.742], [1.359, 9.549, 20.846], [4.833, 1.591, 21.104], [5.904, 3.913, 19.805], [4.87, 0.477, 24.759], [10.124, 8.206, 22.997], [3.124, 8.207, 22.997], [5.68, 5.036, 13.413], [8.373, 7.094, 23.282], [2.888, 5.534, 20.531], [0.259, 1.236, 18.851], [4.873, 7.095, 23.282], [3.125, 4.43, 24.389], [3.312, 3.872, 19.359], [1.374, 5.726, 24.757], [3.074, 1.15, 19.099], [6.848, 5.3, 20.728], [10.14, 6.678, 19.009], [6.164, 8.892, 15.702], [1.3, 8.149, 19.281], [2.534, 6.375, 18.782], [8.375, 3.287, 24.813], [8.419, 1.172, 21.096], [10.121, 5.678, 22.801], [1.581, 0.124, 15.221], [8.374, 1.844, 23.288], [1.777, 2.74, 17.348], [1.373, 3.284, 24.816], [3.116, 0.428, 22.802], [3.308, 8.732, 19.548], [3.124, 5.679, 22.802], [10.119, 0.428, 22.803], [3.185, 10.426, 20.763], [4.873, 8.535, 24.81], [6.621, 0.429, 22.802], [5.214, 8.065, 19.683], [3.943, 0.725, 16.489], [1.371, 0.476, 24.761], [6.625, 5.678, 22.799], [6.626, 2.957, 22.999], [3.122, 9.682, 24.387], [9.168, 3.984, 17.976], [5.752, 1.479, 15.428], [1.959, 5.696, 15.357], [6.34, 4.306, 12.833], [1.976, 2.826, 13.807], [8.341, 4.229, 17.205], [7.513, 4.467, 16.431], [1.066, 2.63, 13.129], [9.778, 9.196, 19.539], [4.851, 1.616, 16.256], [5.39, 8.276, 17.648], [7.102, 9.992, 13.884], [6.392, 8.488, 16.857], [9.367, 2.457, 14.828], [2.892, 3.022, 14.498], [2.985, 4.681, 16.95], [8.646, 1.745, 14.261], [7.039, 9.068, 19.901], [7.11, 1.068, 11.047], [6.272, 1.079, 18.896], [5.195, 2.842, 10.433], [6.725, 6.563, 19.204], [7.006, 3.511, 12.277]]}, "structure_after_r2SCAN": {"cell_angstrom": [10.5, 10.5, 30.0], "elements": "O O O O O O O O O O Si O O Si O Si O Si Si Si O O Si O Si Si O O O O O O O O O Si Si Si Si O O O O Si Si Si Si O O O O O O Si O Si Si Si O Si Si O O O Si O O O O O O O Hf O O Hf O O O Hf Hf O Hf O Hf Hf Hf Hf O Hf O O Hf O O O Hf Hf Hf O O O O O O O O O O O O Hf Hf O Hf Hf O O O Hf O O Hf O O O O O Hf O O O O O O Hf O O Hf O O O O Hf O O O C C C O O O C O La C C O La O O O O O O O", "tags": "00000010100110011001011100111000000101111111001101010010101110101011111111121122221111221121212211222221111222121122121111112121212212212211222211111111111111111111111", "positions_angstrom": [[5.554, 1.892, 6.16], [6.562, 4.452, 5.652], [10.26, 9.547, 7.597], [0.335, 1.472, 8.716], [4.855, 10.169, 7.524], [3.696, 0.195, 5.184], [10.332, 2.864, 15.541], [0.95, 10.071, 5.27], [10.441, 7.736, 11.941], [6.982, 8.707, 7.625], [5.445, 3.518, 6.454], [1.664, 7.685, 14.248], [3.948, 0.794, 11.687], [2.313, 3.588, 6.088], [0.058, 5.784, 7.863], [3.472, 7.416, 9.676], [2.319, 5.599, 12.648], [0.138, 5.9, 6.248], [1.889, 1.726, 8.32], [1.819, 9.261, 13.911], [4.656, 7.613, 8.429], [1.877, 7.264, 9.196], [1.544, 6.08, 14.012], [7.667, 3.381, 9.552], [2.177, 0.62, 5.644], [10.296, 10.442, 8.926], [8.901, 8.061, 14.058], [0.73, 9.935, 12.9], [8.318, 6.261, 12.186], [8.821, 9.131, 5.567], [3.919, 3.954, 5.996], [5.776, 3.847, 8.044], [0.394, 7.495, 5.898], [2.238, 0.575, 7.252], [6.264, 9.827, 5.384], [4.205, 9.662, 11.935], [7.304, 8.705, 6.012], [3.8, 2.102, 10.77], [0.615, 6.158, 9.332], [10.44, 5.824, 13.769], [8.701, 0.035, 9.251], [6.91, 5.738, 10.112], [3.656, 8.698, 10.682], [2.631, 5.006, 11.186], [7.601, 5.665, 6.094], [6.919, 4.729, 8.848], [7.678, 9.906, 10.375], [3.264, 9.394, 13.227], [7.612, 5.646, 7.716], [3.737, 5.98, 10.446], [9.173, 5.46, 5.647], [8.803, 9.879, 11.783], [2.057, 3.175, 7.635], [10.387, 9.056, 6.055], [0.476, 9.739, 10.23], [5.102, 0.3, 6.04], [8.189, 6.697, 10.611], [5.566, 8.991, 8.39], [1.312, 4.97, 10.224], [10.344, 9.339, 11.69], [6.843, 2.396, 10.505], [7.103, 7.134, 5.557], [8.114, 7.468, 17.113], [1.957, 2.213, 5.221], [9.51, 6.976, 13.085], [1.336, 4.87, 5.738], [6.101, 9.777, 9.719], [7.834, 8.214, 10.343], [3.17, 3.47, 11.41], [9.631, 6.384, 9.949], [2.915, 1.641, 9.53], [5.713, 9.384, 12.381], [5.416, 1.585, 19.009], [5.121, 2.071, 16.957], [9.014, 6.036, 20.99], [1.943, 6.148, 23.147], [5.322, 5.67, 20.896], [9.152, 3.474, 20.311], [8.943, 4.782, 24.622], [10.693, 3.483, 24.251], [5.445, 0.899, 23.15], [5.445, 4.779, 24.619], [10.624, 4.722, 20.559], [5.556, 8.682, 20.981], [2.139, 1.86, 19.346], [8.951, 6.952, 18.916], [7.191, 8.731, 24.249], [7.196, 3.486, 24.25], [1.962, 0.701, 21.05], [2.296, -0.137, 17.066], [7.192, 7.259, 22.857], [1.685, 3.461, 20.46], [1.942, 0.897, 23.151], [1.938, 5.975, 21.005], [1.942, 7.588, 24.672], [8.941, -0.47, 24.626], [7.159, -0.5, 20.525], [10.798, -0.545, 20.442], [10.691, 8.733, 24.25], [3.694, 2.008, 22.865], [10.693, 2.009, 22.863], [8.94, 7.588, 24.669], [5.446, 2.339, 24.676], [2.058, 8.524, 17.605], [1.915, 8.678, 20.704], [5.38, 0.708, 20.968], [6.405, 3.057, 19.753], [5.44, -0.47, 24.622], [10.693, 7.258, 22.86], [3.693, 7.26, 22.86], [5.703, 5.138, 12.984], [8.942, 6.147, 23.144], [3.47, 4.686, 20.436], [0.849, 0.369, 18.715], [5.442, 6.147, 23.145], [3.694, 3.483, 24.252], [3.864, 3.024, 19.339], [1.944, 4.778, 24.62], [3.612, 0.336, 18.96], [7.444, 4.429, 20.561], [10.706, 5.809, 18.838], [6.638, 8.354, 15.685], [1.862, 7.305, 19.133], [3.085, 5.527, 18.67], [8.944, 2.34, 24.676], [8.984, 0.288, 20.97], [10.69, 4.73, 22.664], [1.654, -0.359, 15.259], [8.943, 0.896, 23.151], [2.162, 2.133, 17.335], [1.942, 2.337, 24.679], [3.685, -0.519, 22.665], [3.861, 7.873, 19.44], [3.693, 4.732, 22.665], [10.689, -0.519, 22.666], [3.742, 9.57, 20.614], [5.442, 7.587, 24.673], [7.19, -0.519, 22.665], [5.773, 7.224, 19.58], [4.21, 0.155, 16.246], [1.94, -0.472, 24.624], [7.195, 4.731, 22.662], [7.196, 2.01, 22.862], [3.691, 8.734, 24.25], [7.923, 3.836, 17.085], [6.039, 0.964, 15.255], [2.135, 5.23, 15.247], [6.394, 4.343, 12.539], [2.302, 2.384, 13.804], [6.998, 4.232, 16.498], [6.084, 4.644, 15.873], [1.339, 2.201, 13.2], [10.341, 8.319, 19.382], [5.139, 1.028, 16.111], [5.906, 7.516, 17.562], [7.342, 9.69, 13.898], [6.888, 7.792, 16.763], [9.639, 2.14, 14.971], [3.278, 2.571, 14.424], [3.254, 4.072, 16.752], [8.916, 1.429, 14.394], [7.627, 8.215, 19.765], [7.268, 1.011, 11.057], [6.792, 0.238, 18.745], [5.283, 2.632, 10.359], [7.245, 5.736, 19.077], [7.078, 3.451, 12.149]]}, "run_times": ["melt and quench of 2 cells with the learned potential PET-MAD, 64 runs (167 atoms): 2,798 to 6,594 s each on 4 vCPUs (AMD EPYC, Intel Xeon).", "r²SCAN relaxation, 121 runs (167 atoms): 194 to 1,022 s each on 16 vCPUs (AMD EPYC, Intel Xeon).", "HSE06 single point, 4 runs (167 atoms): 457 to 934 s each on 16 vCPUs (AMD EPYC, Intel Xeon)."]}